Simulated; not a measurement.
{"formula": "BeTe", "space_group": "P6_3mc", "property": "Seebeck coefficient against doping and temperature", "of": {"carriers": "holes"}, "method": {"name": "Boltzmann equation at a constant relaxation time, on HSE06's bands with spin–orbit coupling, as our own script fitted them to its levels and r²SCAN's", "program": "The DFT code and BoltzTraP2 26.3.1", "known_error": "In our only tests with gaps over 1 eV in r²SCAN, on three oxides and TiCoSb, whose gaps reach 2.2 eV, it fell short of all 14 measured coefficients, typically by a third."}, "notes": ["BoltzTraP2 interpolated the bands from 318 k-points that symmetry leaves distinct, and misses further points near the edges by about 1 meV.", "Each mass is that of one parabolic band with as many holes and the same conductivity or Seebeck coefficient.", "The values without an axis are for grains of all orientations side by side.", "While one sign of carrier conducts, the coefficient depends on how the relaxation time changes with energy, and not on its length. The second set of values has scattering in proportion to the density of states, which in doped crystals missed measurements by more, nearly always falling short, and sometimes had the wrong sign.", "Doping only moves the Fermi level in the static crystal's bands, which is crude at 10²¹ per cm³. Phonon drag and polarons are left out, and whether the crystal can be so doped or so heated isn't calculated.", "The remaining notes are on the crystal's structure and ground state.", "The gap in r²SCAN is typically 20 to 30% too narrow, by our tests.", "With spin–orbit coupling a gap in r²SCAN is usually too narrow, so it needn't be nearer the real one than the gap without."], "caution": "Some of these results are doubtful; see the notes after them.", "structure": {"cell": {"a": 3.987, "c": 6.582}, "sites": [["Be", "2b", "1/3", "2/3", 0], ["Te", "2b", "1/3", "2/3", 0.3736]], "relaxed_in": "r²SCAN", "starting_structure": "a calculated one from the Materials Project"}, "values": {"net_doping_per_cm3": [1e+18, 1e+19, 1e+20, 1e+21], "seebeck_coefficient_microvolt_per_K": {"300 K": [366, 184, 82, null], "600 K": [489, 298, 146, null], "900 K": [566, 370, 196, null]}, "seebeck_coefficient_with_scattering_by_density_of_states_microvolt_per_K": {"300 K": [300, 121, 33, null], "600 K": [402, 212, 77, null], "900 K": [472, 279, 119, null]}, "seebeck_coefficient_by_axis_microvolt_per_K": {"a": {"300 K": [361, 178, 74, null], "600 K": [478, 287, 138, null], "900 K": [555, 360, 188, null]}, "c": {"300 K": [392, 212, 102, null], "600 K": [529, 337, 168, null], "900 K": [596, 400, 213, null]}}, "conductivity_over_relaxation_time_1e18_per_ohm_m_s": {"300 K": [0.073, 0.69, 5.4, null], "600 K": [0.061, 0.6, 5.4, null], "900 K": [0.056, 0.56, 5.3, null]}, "conductivity_over_relaxation_time_by_axis_1e18_per_ohm_m_s": {"a": {"300 K": [0.091, 0.85, 6.0, null], "600 K": [0.072, 0.7, 5.8, null], "900 K": [0.062, 0.62, 5.6, null]}, "c": {"300 K": [0.037, 0.37, 4.4, null], "600 K": [0.041, 0.41, 4.6, null], "900 K": [0.044, 0.44, 4.7, null]}}, "fermi_level_below_the_valence_band_top_eV": {"300 K": [-0.04, 0.03, 0.16, null], "600 K": [-0.16, -0.03, 0.14, null], "900 K": [-0.29, -0.11, 0.1, null]}, "conductivity_mass_in_electron_masses": {"300 K": [0.39, 0.41, 0.52, null], "600 K": [0.46, 0.47, 0.52, null], "900 K": [0.5, 0.5, 0.53, null]}, "seebeck_mass_in_electron_masses": {"300 K": [0.37, 0.39, 0.61, null], "600 K": [0.48, 0.5, 0.63, null], "900 K": [0.58, 0.59, 0.66, null]}, "highest_power_factor_over_relaxation_time_1e10_W_per_m_K2_s": {"300 K": 4.0, "600 K": 13, "900 K": 24}, "doping_at_that_power_factor_per_cm3": {"300 K": 2e+20, "600 K": 2e+20, "900 K": 3e+20}, "seebeck_coefficient_at_that_power_factor_microvolt_per_K": {"300 K": 65, "600 K": 101, "900 K": 119}, "with_a_coefficient_of_at_least_100_microvolt_per_K": {"highest_power_factor_over_relaxation_time_1e10_W_per_m_K2_s": {"300 K": 2.9}, "doping_at_that_power_factor_per_cm3": {"300 K": 5e+19}, "seebeck_coefficient_at_that_power_factor_microvolt_per_K": {"300 K": 100}}, "gap_of_these_bands_eV": 2.6}, "ground_state": {"method": "r²SCAN", "program": "dft", "energy_above_hull_meV_per_atom": 6, "magnetic_order": "none"}, "notes_on_the_results": {"notes": ["The bands are r²SCAN's, corrected by a fit to HSE06's own levels at 58 k-points. Near the edges the fit misses a point that is left out of it by about 1 meV, on average.", "The bands have a gap of 2.60 eV, against a gap of 2.28 eV in r²SCAN with spin–orbit coupling.", "Within 0.3 eV of their top, the valence bands have maxima at Γ (one valley) and at Γ (one valley, 0.14 eV lower).", "A null Seebeck coefficient at one doping is where the Fermi level would lie over 0.5 eV beyond the gap, which wasn't calculated.", "The highest power factor is sought among the dopings of 10¹⁷ to 10²¹ per cm³ that give the coefficient the carriers' own sign, and leave the Fermi level within 0.5 eV of the gap. At 300 K its coefficient is under 100 μV/K in size, so the carriers' own conduction of heat would leave a poor thermoelectric.", "The remaining notes are on the crystal's structure and ground state.", "The crystal lies 6 meV per atom above another structure of this formula, one from the Materials Project in space group F-43m."]}, "run_times": {"this_property": ["r²SCAN+SOC single point with band energies, 3 runs (4 atoms, 144 k-points): from 7 s (bands at 5 k-points) to 13 s (bands at 56 k-points) on 4 vCPUs (AMD EPYC), summing to 28 s.", "r²SCAN+SOC single point with band energies, 2 runs (4 atoms, 144 k-points): 9 s (bands at 133 k-points) and 11 s (bands at 164 k-points) on 16 vCPUs (AMD EPYC).", "Gaussian-process model of a hybrid's correction to the bands, 3 runs: 2 to 3 s each on 4 vCPUs (Intel Xeon), summing to 7 s.", "HSE06+SOC single point with band energies, 2 runs (4 atoms, 75 k-points, light settings): 56 s (bands at 28 k-points) and 57 s (bands at 20 k-points) on 16 vCPUs (AMD EPYC).", "BoltzTraP2, band interpolation and Boltzmann transport (4 atoms, 10 bands, 318 irreducible k-points): 8 s on 4 vCPUs (Intel Xeon).", "BoltzTraP2, band interpolation and search for valleys (4 atoms, 10 bands, 318 irreducible k-points): 5 s on 4 vCPUs (Intel Xeon).", "Together these used 39 vCPU-minutes."]}}